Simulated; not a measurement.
{"formula": "NdScO3", "space_group": "Pnma", "property": "the elastic constants, and the bulk, shear and Young's moduli", "method": {"name": "small strains, starting from the crystal as relaxed in BEEF-vdW", "program": "VASP 6.6.1", "run_in": "BEEF-vdW", "as_run": ["VASP strained the relaxed crystal, in BEEF-vdW."], "in_general": "The cell is strained slightly along each independent direction, its atoms are relaxed, and the elastic constants are read from the stresses, in the ground state's own method and magnetic order. The moduli are Hill's means for a dense polycrystal at 0 K. They say how a perfect crystal gives at first, and nothing of when it yields or breaks. Our DFT code, VASP or ABINIT gives the forces and stresses, and our own scripts fit the constants to them. Outside our DFT code they also relax the atoms, and they correct VASP's stress for its cutoff.", "caveats": ["Our PAW files hold the 4f electrons of Nd in the core, as those of a trivalent ion, so its 4f moments and levels are left out unless a method treats that shell by name."]}, "notes": ["VASP strained the relaxed crystal, in BEEF-vdW."], "structure": {"cell": {"a": 5.847, "b": 8.099, "c": 5.623}, "sites": [["Nd", "4c", 0.0552, 0.25, 0.485], ["Sc", "4a", 0, 0, 0], ["O", "4c", 0.4587, 0.25, 0.6096], ["O", "8d", 0.1994, 0.5577, 0.6984]], "relaxed_in": "BEEF-vdW", "starting_structure": "a measured one from the Crystallography Open Database"}, "values": {"bulk_modulus_in_GPa": 154, "shear_modulus_in_GPa": 81, "Young's_modulus_in_GPa": 207}, "notes_on_the_results": {"notes": ["Elastic constants in GPa (atoms relaxed under strains of about 1%, x along a and y in the plane of a and b): C₁₁ = 264, C₁₂ = 102, C₁₃ = 111, C₂₂ = 234, C₂₃ = 101, C₃₃ = 267, C₄₄ = 84.0, C₅₅ = 76.4, C₆₆ = 98.2.", "A polycrystal, by Hill's mean: bulk modulus 154 GPa, shear modulus 81.2 GPa, Young's modulus 207 GPa, Poisson's ratio 0.28."]}, "run_times": {"this_calculation": ["The learned potential PET-OMat, finite-difference Hessian to precondition DFT's relaxation, 7 runs (20 atoms): 12 to 14 s each on 4 vCPUs (AMD EPYC), summing to 89 s.", "VASP, BEEF-vdW relaxation in a fixed cell for the elastic constants, 7 runs (20 atoms, 72 k-points): from 4.2 min to 12 min (both of those: 3 steps) on 32 vCPUs (AMD EPYC), summing to 46 min.", "Together these used 24 vCPU-hours."]}}